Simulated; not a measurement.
{"series": "infrared bands: insertion in a surface bond, as the face changes (reaction: SiCl₂(g) + Cl* → SiCl₃*; crystal: Si; cover of the other sites: Cl)", "what_changes": "the face", "about": "These values are gathered from the members' own records, and the series may have further members that aren't given here. A pair of members is compared in the methods that have both. The methods disagree on it if two put it in opposite orders, each by more than any stated margin, and it's otherwise too close to tell if one is within that margin. Signs are counted likewise. A percentage is null where the mean size is within the margin. Agreement between methods doesn't show that they're right.", "quantities": [{"quantity": "the harmonic wavenumber of the highest heavy-atom stretch of Hal on M, after the step, in cm⁻¹", "methods_and_checks": ["Plane-wave PAW DFT on slabs in VASP 6.6.1, with each method's force constants at its own minimum, for the atoms around the named group alone. In the quantity's name, M stands for an added group's central atom, A for one of the face's own atoms other than C, N, O or a chalcogen, and Hal for a halogen. A mean is over r²SCAN+rVV10's modes of that motion, by our code's assignment, whatever their phase or intensity, so neither it nor a highest mode need be where a member's band peaks. The other methods' modes are matched to those. Anharmonicity, which these values lack, lowers a stretch of H by about 4%, or more if it's hydrogen-bonded. Against 31 measured bands of groups on semiconductors, r²SCAN+rVV10's wavenumbers (with anharmonicity for stretches of H, and otherwise harmonic) are a median 0.6% off, or 12 cm⁻¹, with 12 too high. 30 are within 6%, and the worst is 7% off. Of 23 differences of 20 cm⁻¹ or more between like bands, 23 have the right sign, and their median error is 30%. That passed our marks, which were a median of 2.5%, nine in ten within 6%, four signs in five, and differences to 50%."], "members": [{"member": "(001)-2×1, at a surface Si atom", "note": "Here it's the highest heavy-atom stretch of Cl on Si.", "r²SCAN+rVV10": 593.0, "rev-vdW-DF2": 572.0, "PBEsol": 583.0}, {"member": "(110), at a surface Si atom", "note": "Here it's the highest heavy-atom stretch of Cl on Si.", "r²SCAN+rVV10": 574.0, "rev-vdW-DF2": 550.0, "PBEsol": 565.0}], "agreement": {"margin": 10.0, "all methods": {"on_each_member's_sign": {"agree": 2, "disagree": 0}, "on_each_pair's_order": {"agree": 1, "disagree": 0}}, "rev-vdW-DF2 against r²SCAN+rVV10": {"on_each_member's_sign": {"agree": 2, "disagree": 0}, "on_each_pair's_order": {"agree": 1, "disagree": 0}, "mean_difference": -22.5, "mean_absolute_difference_as_percent_of_the_mean_size": 3.9, "mean_absolute_difference_in_changes_between_members_as_percent_of_their_mean_size": 15.8}, "PBEsol against r²SCAN+rVV10": {"on_each_member's_sign": {"agree": 2, "disagree": 0}, "on_each_pair's_order": {"agree": 1, "disagree": 0}, "mean_difference": -9.5, "mean_absolute_difference_as_percent_of_the_mean_size": 1.6, "mean_absolute_difference_in_changes_between_members_as_percent_of_their_mean_size": 5.3}}}]}